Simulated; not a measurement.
{"formula": "Ca3Ga3TaSi2O14", "space_group": "P321", "property": "the elastic constants, and the bulk, shear and Young's moduli", "method": {"name": "small strains, starting from the crystal as relaxed in r²SCAN+D3", "program": "our DFT code", "run_in": "r²SCAN+D3", "as_run": ["Our DFT code strained the relaxed crystal, in r²SCAN+D3."], "in_general": "The cell is strained slightly along each independent direction, its atoms are relaxed, and the elastic constants are read from the stresses, in the ground state's own method and magnetic order. The moduli are Hill's means for a dense polycrystal at 0 K. They say how a perfect crystal gives at first, and nothing of when it yields or breaks. Our DFT code, VASP or ABINIT gives the forces and stresses, and our own scripts fit the constants to them. Outside our DFT code they also relax the atoms, and they correct VASP's stress for its cutoff."}, "notes": ["Our DFT code strained the relaxed crystal, in r²SCAN+D3."], "values": {"bulk_modulus_in_GPa": 116, "shear_modulus_in_GPa": 43, "Young's_modulus_in_GPa": 115}, "structure": {"cell": {"a": 8.068, "c": 4.967}, "sites": [["Ca", "3e", 0.4243, 0, 0], ["Ga", "3f", 0.7458, 0, 0.5], ["Ta", "1a", 0, 0, 0], ["Si", "2d", "1/3", "2/3", 0.5515], ["O", "2d", "1/3", "2/3", 0.2302], ["O", "6g", 0.0832, 0.2254, 0.2367], ["O", "6g", 0.1554, 0.6797, 0.6914]], "relaxed_in": "r²SCAN+D3", "starting_structure": "a measured one from the Crystallography Open Database"}, "notes_on_the_results": {"notes": ["Elastic constants in GPa (atoms relaxed under strains of about 1%, x along a and y in the plane of a and b): C₁₁ = 164, C₁₂ = 80.7, C₁₃ = 83.1, C₃₃ = 235, C₄₄ = 36.4, C₁₄ = −0.2.", "A polycrystal, by Hill's mean: bulk modulus 116 GPa, shear modulus 43.0 GPa, Young's modulus 115 GPa, Poisson's ratio 0.33."]}, "run_times": {"this_calculation": ["Our DFT code, r²SCAN+D3 relaxation in a fixed cell for the elastic constants, 5 runs (23 atoms, 72 k-points): from 36 s (3 steps) to 93 s (11 steps) on 16 vCPUs, summing to 5.4 min."]}}